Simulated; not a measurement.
{"formula": "ScPd6Bi", "space_group": "P4/mmm", "property": "Bader charges", "method": {"name": "r²SCAN, with Bader's analysis of the density", "program": "our DFT code", "known_error": "In our tests on over 100 crystals, our DFT code's and VASP's mean charges of an element differed by 0.01 e in the median, and by about 0.3 e at most, in perchlorates, where our DFT code's match a calculation with all the electrons."}, "notes": ["Sites are numbered by element in the order of the structure's list, and are given only where an element's atoms differ by 0.05 e or more.", "A Bader charge is not an oxidation state: in a salt it's usually smaller, and in an alloy it also counts how the atoms share the space.", "Our own script averages the atoms' charges, and gives any maximum of the density on a bond between two like atoms of a non-metal or metalloid to those atoms.", "Electrons between the atoms, as in an electride, count as an atom's unless the density has a maximum there.", "The values leave out spin–orbit coupling."], "values": {"mean_charges_e": {"Sc": 1.68, "Pd": -0.39, "Bi": 0.68}, "charges_of_unlike_sites_e": {"Pd1": -0.5, "Pd2": -0.26, "Pd3": -0.4}, "mean_basin_volumes_Å3": {"Sc": 9.9, "Pd": 17.2, "Bi": 18.6}}, "structure": {"cell": {"a": 4.031, "c": 8.086}, "sites": [["Sc", "1a", 0, 0, 0], ["Pd", "1c", 0.5, 0.5, 0], ["Pd", "1d", 0.5, 0.5, 0.5], ["Pd", "4i", 0, 0.5, 0.2409], ["Bi", "1b", 0, 0, 0.5]], "relaxed_in": "r²SCAN", "starting_structure": "a calculated one from the Alexandria database"}, "ground_state": {"method": "r²SCAN", "program": "our DFT code", "energy_above_hull_meV_per_atom": 0, "magnetic_order": "none"}, "run_times": {"this_property": ["Our DFT code, r²SCAN single point with Bader charges (8 atoms, 648 k-points): 22 s on 4 vCPUs (AMD EPYC)."]}}